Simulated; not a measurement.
{"formula": "Ba2SnO4", "space_group": "I4/mmm", "property": "phonon spectrum", "method": {"name": "harmonic phonons by finite displacements in r²SCAN", "program": "The DFT code for the forces and phonopy 4.13 for the interpolation, with our own scripts for the force constants and sums", "known_error": "In our tests of r²SCAN on insulators without moments, the highest optical frequency at Γ, without any longitudinal shift, was typically 1.3% from the measured one (91 crystals) and the entropy at 298 K 1.2% (62), with nine in ten within about 6 and 4%, but one soft polar mode was 30% too low."}, "notes": ["The force constants are from frozen waves at 10 distinct wavevectors, on a superlattice that is at least 11 Å across.", "The LO–TO splitting is from Born charges and ε∞ found by perturbation theory with r²SCAN.", "The optical frequencies at Γ are without the shift of the longitudinal modes.", "The sums over the modes are given whether or not the crystal survives to each temperature, and leave out anharmonicity and thermal expansion.", "An instability between the calculated wavevectors could be missed, as could a weak one to a uniform strain.", "The Debye temperature is that of a Debye spectrum with the same mean frequency, and can lie far from the usual one, which rests on the sound waves.", "The dispersion's lines are in the reciprocal axes of the conventional cell, and run from Γ up to the wave that doubles the primitive cell. A point with * is interpolated, which is least sure for the lowest branches, and can make a real mode imaginary. At ζ = 0 the longitudinal modes have their shift for that direction.", "Wavevectors q are in the reciprocal axes of the conventional cell.", "The values leave out spin–orbit coupling.", "The remaining notes are on the crystal's structure and ground state.", "The gap in r²SCAN is typically 20 to 30% too narrow, by our tests."], "structure": {"cell": {"a": 4.159, "c": 13.311}, "sites": [["Ba", "4e", 0, 0, 0.3538], ["Sn", "2a", 0, 0, 0], ["O", "4c", 0, 0.5, 0], ["O", "4e", 0, 0, 0.1552]], "relaxed_in": "r²SCAN", "starting_structure": "a measured one from the Crystallography Open Database"}, "values": {"has_imaginary_modes": false, "highest_frequency_cm-1": 710, "optical_frequencies_at_gamma_cm-1": [91, 91, 122, 122, 154, 155, 218, 218, 236, 236, 263, 263, 267, 344, 506, 524, 604, 604], "highest_longitudinal_frequency_at_gamma_cm-1": 664, "frequencies_at_zone_boundary_cm-1": {"q = (0, 0, 1)": [49, 49, 77, 77, 109, 121, 121, 136, 160, 228, 228, 230, 230, 262, 262, 265, 409, 558, 580, 605, 605], "q = (1/2, 0, 1/2)": [80, 82, 90, 97, 113, 128, 135, 150, 177, 227, 247, 254, 259, 278, 298, 376, 396, 458, 520, 606, 670], "q = (1/2, 1/2, 0)": [86, 90, 95, 105, 107, 125, 126, 145, 168, 203, 203, 217, 310, 318, 335, 338, 369, 448, 499, 505, 710]}, "dispersion_cm-1": {"(ζ, 0, 0)": {"ζ = 0": [0, 0, 0, 91, 91, 122, 149, 154, 155, 218, 230, 236, 236, 263, 267, 344, 413, 506, 524, 604, 664], "ζ = 1/4*": [55, 56, 87, 93, 96, 122, 130, 148, 200, 200, 229, 245, 248, 270, 293, 356, 407, 496, 508, 606, 668], "ζ = 1/2": [81, 81, 86, 106, 108, 128, 142, 143, 177, 228, 247, 255, 260, 278, 297, 383, 383, 469, 514, 606, 670], "ζ = 3/4*": [71, 73, 76, 85, 123, 129, 137, 140, 177, 194, 237, 244, 249, 269, 293, 323, 398, 496, 534, 604, 665], "ζ = 1": [49, 49, 77, 77, 109, 121, 121, 136, 160, 228, 228, 230, 230, 262, 262, 265, 409, 558, 580, 605, 605]}, "(ζ, ζ, 0)": {"ζ = 0": [0, 0, 0, 91, 91, 122, 149, 154, 155, 218, 230, 236, 236, 263, 267, 344, 413, 506, 524, 604, 664], "ζ = 1/8*": [36, 43, 72, 88, 95, 129, 134, 153, 175, 209, 222, 240, 249, 262, 292, 347, 410, 507, 509, 594, 676], "ζ = 1/4": [71, 71, 87, 100, 101, 128, 151, 161, 180, 198, 211, 228, 275, 282, 318, 352, 396, 480, 507, 561, 694], "ζ = 3/8*": [85, 87, 98, 98, 102, 132, 139, 169, 169, 193, 208, 215, 299, 307, 333, 343, 378, 457, 506, 520, 706], "ζ = 1/2": [86, 90, 95, 105, 107, 125, 126, 145, 168, 203, 203, 217, 310, 318, 335, 338, 369, 448, 499, 505, 710]}, "(0, 0, ζ)": {"ζ = 0": [0, 0, 0, 91, 91, 122, 122, 154, 192, 218, 218, 236, 236, 263, 263, 267, 412, 524, 604, 604, 608], "ζ = 1/4*": [16, 16, 34, 89, 89, 122, 122, 152, 189, 219, 219, 236, 236, 263, 263, 267, 411, 528, 605, 605, 606], "ζ = 1/2": [31, 31, 66, 85, 85, 122, 122, 147, 180, 222, 222, 234, 234, 263, 263, 266, 410, 537, 598, 605, 605], "ζ = 3/4*": [43, 43, 80, 80, 94, 121, 121, 140, 167, 225, 225, 232, 232, 262, 262, 265, 409, 550, 588, 605, 605], "ζ = 1": [49, 49, 77, 77, 109, 121, 121, 136, 160, 228, 228, 230, 230, 262, 262, 265, 409, 558, 580, 605, 605]}}, "density_of_states": {"bin_width_cm-1": 40, "percent_of_modes": [0, 5, 18, 14, 8, 11, 8, 7, 4, 5, 1, 3, 5, 3, 2, 1, 2, 3]}, "mean_frequency_cm-1": 264, "mean_frequency_by_element_cm-1": {"Ba": 107, "Sn": 217, "O": 355}, "debye_temperature_of_the_mean_frequency_K": 507, "widest_gap_cm-1": 23, "branch_groups": [{"branches": 17, "range_cm-1": [0, 413], "kinetic_energy_percent": {"O": 48, "Ba": 35, "Sn": 17}}, {"branches": 4, "range_cm-1": [436, 710], "kinetic_energy_percent": {"O": 96}}], "zero_point_energy_meV_per_atom": 49.1, "vibrational_free_energy_meV_per_atom": {"50 K": 49, "100 K": 46, "200 K": 32, "298 K": 9, "600 K": -101, "1000 K": -305}, "vibrational_entropy_J_per_K_mol_atoms": {"50 K": 2.4, "100 K": 8.1, "200 K": 18.6, "298 K": 26.5, "600 K": 42.4, "1000 K": 54.8}, "isochoric_heat_capacity_J_per_K_mol_atoms": {"50 K": 5.2, "100 K": 11.6, "200 K": 18.3, "298 K": 21.2, "600 K": 23.8, "1000 K": 24.5}, "isochoric_specific_heat_at_298_K_J_per_g_K": 0.324, "mean_on_site_force_constant_N_per_m": {"Ba": 107, "Sn": 411, "O": 144}, "rms_displacement_along_one_axis_at_298_K_Å": {"Ba": 0.081, "Sn": 0.058, "O": 0.095}, "rms_displacement_along_one_axis_at_0_K_Å": {"Ba": 0.036, "Sn": 0.029, "O": 0.062}, "rms_displacement_by_axis_at_298_K_Å": {"Ba": {"c": 0.072, "perpendicular to c": 0.084}, "Sn": {"c": 0.062, "perpendicular to c": 0.056}, "O": {"c": 0.093, "perpendicular to c": 0.097}}}, "ground_state": {"method": "r²SCAN", "program": "dft", "energy_above_hull_meV_per_atom": 0, "magnetic_order": "none"}, "notes_on_the_results": {"notes": ["The zone's boundary is listed only where a wave doubles the cell. The softest mode there has 54% of its kinetic energy on Ba, 31% on Sn and 15% on O, and moves the atoms mostly perpendicular to c."]}, "run_times": {"this_property": ["r²SCAN single point, 9 runs (7 atoms, 256 k-points): 8 to 29 s each on 4 vCPUs, summing to 2.7 min.", "r²SCAN single point, 40 runs: from 7 s (14 atoms, 128 k-points) to 71 s (28 atoms, 64 k-points) on 16 vCPUs, summing to 18 min.", "r²SCAN DFPT permittivity and Born charges with their ground state (7 atoms, 72 k-points, 72-point k-mesh for the field's response in a reduced basis): 2.1 min on 4 vCPUs (AMD EPYC).", "phonopy, phonon spectrum and thermal properties from given force constants (7 atoms): 2 s on 4 vCPUs (AMD EPYC).", "phonopy, phonon density of states from given force constants (7 atoms): 1 s on 4 vCPUs (AMD EPYC).", "phonopy, phonon dispersion from given force constants (7 atoms): 1 s on 4 vCPUs (AMD EPYC).", "Together these used 5.1 vCPU-hours."]}}